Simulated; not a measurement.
{"formula": "AlAs", "space_group": "F-43m", "property": "the optical frequencies, with the atoms that move in each", "method": {"name": "lattice dynamics at Γ, starting from the crystal as relaxed in revPBE+D3", "program": "our DFT code", "run_in": "revPBE+D3", "as_run": ["Our DFT code calculated the vibrations at Γ by perturbation theory in revPBE+D3, for the relaxed crystal."], "in_general": "The harmonic frequencies at the zone centre of the primitive cell are calculated in the ground state's own method and magnetic order, for a metal or an insulator. They leave out the longitudinal shift, anharmonicity and the rest of the zone, so they can't show that a crystal is stable. Against 15 or more crystals' measurements, r²SCAN's and HSE06's highest frequency was typically 2 or 3% off, more if soft. Our DFT code gives the force constants, or VASP the forces on displaced atoms, from which our own scripts take them. The scripts impose the crystal's symmetry and the acoustic sum rule, and find the modes."}, "notes": ["Our DFT code calculated the vibrations at Γ by perturbation theory in revPBE+D3, for the relaxed crystal."], "values": {"lowest_optical_vibration_at_Γ_in_cm⁻¹": 367, "highest_vibration_at_Γ_without_the_longitudinal_shift_in_cm⁻¹": 367}, "structure": {"cell": {"a": 5.635}, "sites": [["Al", "4a", 0, 0, 0], ["As", "4c", 0.25, 0.25, 0.25]], "relaxed_in": "revPBE+D3", "starting_structure": "a measured one from the Crystallography Open Database"}, "notes_on_the_results": {"notes": ["Optical vibrations at Γ in cm⁻¹: 367 (×3). Its kinetic energy is 74% Al and 26% As. In a polar crystal these are the transverse frequencies.", "Each element's frequency in cm⁻¹, if one of its atoms moved in every primitive cell, all in step, with the other atoms held, as a root mean square over sites and directions: Al 315 and As 189. That leaves out the forces between an atom and its own copies, the nearest 4.0 Å away, so an atom that moved alone could be far faster. The root mean square of all the frequencies at Γ, with the three acoustic ones as zero, is 260 cm⁻¹."]}, "run_times": {"this_calculation": ["Our DFT code, revPBE+D3 DFPT Γ-point phonons with their ground state (2 atoms, 7×7×7 k-mesh): 2 s on 4 vCPUs (Intel Xeon)."]}}